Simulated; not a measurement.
{"series": "Cr in the voids of amorphous compounds that are half Ta", "what_changes": "the other half", "about": "These values are gathered from the members' own records, and the series may have further members that aren't given here. A pair of members is compared in the methods that have both. The methods disagree on it if two put it in opposite orders, each by more than any stated margin, and it's otherwise too close to tell if one is within that margin. Signs are counted likewise. A percentage is null where the mean size is within the margin. Agreement between methods doesn't show that they're right.", "quantities": [{"quantity": "the mean solution energy of an extra atom that was put into a void, against its element, in eV", "methods_and_checks": ["Plane-wave PAW DFT, on paths that a learned potential proposed, in cells of 100 to 120 atoms that learned potentials quenched. The other methods are single points on them, and PBEsol's and RPBE's are scaled to their own volumes. This missed its check. It rests on three loose measurements of Cu's activation energy, with a mark of 25% on average. The last probably includes the energy of solution, and our mean top over the element is 58% under it. We found no value that we could use for amorphous Ta–N, Ta–Si–N, Ti–Si–N, W–N or a carbide. In 32 scored cases in metallic glasses the same barrier was on average 53% off, and too low in all. So these single hops' barriers and rates shouldn't be taken for those of long-range diffusion. No solution energy was checked. Sites differ, so in nitrides and carbides a case's mean solution energy has a standard error of about 0.24 eV (34% of its typical size), and its mean barrier one of 0.23 eV (18%). In other hosts those are 0.16 eV (26%) and 0.18 eV (16%)."]}, {"quantity": "the mean barrier of the lowest single hop that was found from where it came to rest, in eV", "methods_and_checks": ["Plane-wave PAW DFT, on paths that a learned potential proposed, in cells of 100 to 120 atoms that learned potentials quenched. The other methods are single points on them, and PBEsol's and RPBE's are scaled to their own volumes. This missed its check. It rests on three loose measurements of Cu's activation energy, with a mark of 25% on average. The last probably includes the energy of solution, and our mean top over the element is 58% under it. We found no value that we could use for amorphous Ta–N, Ta–Si–N, Ti–Si–N, W–N or a carbide. In 32 scored cases in metallic glasses the same barrier was on average 53% off, and too low in all. So these single hops' barriers and rates shouldn't be taken for those of long-range diffusion. No solution energy was checked. Sites differ, so in nitrides and carbides a case's mean solution energy has a standard error of about 0.24 eV (34% of its typical size), and its mean barrier one of 0.23 eV (18%). In other hosts those are 0.16 eV (26%) and 0.18 eV (16%)."], "members": [{"member": "amorphous TaC"}, {"member": "amorphous Ta₅₀C₂₅N₂₅"}, {"member": "amorphous TaN"}, {"member": "amorphous Ta₅₀N₃₂O₁₈"}]}, {"quantity": "the mean energy at that hop's top, against the guest's element, in eV", "methods_and_checks": ["Plane-wave PAW DFT, on paths that a learned potential proposed, in cells of 100 to 120 atoms that learned potentials quenched. The other methods are single points on them, and PBEsol's and RPBE's are scaled to their own volumes. This missed its check. It rests on three loose measurements of Cu's activation energy, with a mark of 25% on average. The last probably includes the energy of solution, and our mean top over the element is 58% under it. We found no value that we could use for amorphous Ta–N, Ta–Si–N, Ti–Si–N, W–N or a carbide. In 32 scored cases in metallic glasses the same barrier was on average 53% off, and too low in all. So these single hops' barriers and rates shouldn't be taken for those of long-range diffusion. No solution energy was checked. Sites differ, so in nitrides and carbides a case's mean solution energy has a standard error of about 0.24 eV (34% of its typical size), and its mean barrier one of 0.23 eV (18%). In other hosts those are 0.16 eV (26%) and 0.18 eV (16%)."], "members": [{"member": "amorphous TaC"}, {"member": "amorphous Ta₅₀C₂₅N₂₅"}, {"member": "amorphous TaN"}, {"member": "amorphous Ta₅₀N₃₂O₁₈"}]}]}